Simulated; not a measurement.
{"formula": "NdCrS3", "space_group": "Pnma", "property": "phonon spectrum", "method": {"name": "harmonic phonons by finite displacements in r²SCAN", "program": "Our DFT code for the forces and phonopy 4.13 for the interpolation, with our own scripts for the force constants and sums", "known_error": "In our tests of r²SCAN on magnetic insulators, mostly with a U, the highest optical frequency at Γ, without any longitudinal shift, was typically 1% from the measured one and at worst 35% (17 crystals), and the entropy, which lacks the spins' part, up to 22% too low (4)."}, "notes": ["The force constants are from frozen waves at 8 distinct wavevectors, on a superlattice that is at least 7 Å across.", "The LO–TO splitting is from Born charges and ε∞ found by perturbation theory in our DFT code with PBEsol+U, on the crystal as relaxed in PBEsol+U, with a U of 2.8 eV on Cr, so the longitudinal modes and the highest frequency are less sure than the rest.", "The optical frequencies at Γ are without the shift of the longitudinal modes.", "On a superlattice under 10 Å across the displacements may be off by 5% or more, since it has few of the long waves on which they rest.", "The sums over the modes are given whether or not the crystal survives to each temperature, and leave out anharmonicity, thermal expansion and the spins' part.", "The sums also lack the part of the 4f electrons that are held in the core.", "An instability between the calculated wavevectors could be missed, as could a weak one to a uniform strain.", "The Debye temperature is that of a Debye spectrum with the same mean frequency, and can lie far from the usual one, which rests on the sound waves.", "The dispersion's lines are in the reciprocal axes of the conventional cell, and run from Γ up to the wave that doubles the primitive cell. A point with * is interpolated, which is least sure for the lowest branches, and can make a real mode imaginary. At ζ = 0 the longitudinal modes have their shift for that direction. On a superlattice under 10 Å across, a low mode with * can be off by half or more, as one was in our test of HfVGe.", "Wavevectors q are in the reciprocal axes of the conventional cell.", "Our tests of these vibrations against measurement had no crystal with a partly filled 4f shell in the core.", "The remaining notes are on the crystal's structure and ground state.", "The measured crystal that matches it was made under high pressure, and may be only metastable at normal pressure.", "Nd is calculated as trivalent, with its 4f electrons held in the core, so their moment and levels are left out. Its PAW file is pslibrary's, regenerated with an added f projector that was set by agreement with VASP.", "r²SCAN can choose the wrong magnetic order, or give one to a crystal that really has none."], "caution": "The crystal's structure or ground state is in some doubt; see the notes after the results.", "values": {"has_imaginary_modes": false, "highest_frequency_cm-1": 381, "optical_frequencies_at_gamma_cm-1": [66, 73, 79, 83, 97, 97, 102, 108, 109, 110, 115, 123, 126, 131, 134, 142, 143, 151, 152, 165, 186, 211, 211, 212, 212, 221, 222, 227, 236, 241, 242, 243, 252, 257, 266, 267, 269, 277, 279, 282, 286, 296, 298, 300, 300, 302, 308, 313, 314, 321, 322, 324, 327, 335, 351, 355, 378], "highest_longitudinal_frequency_at_gamma_cm-1": 380, "frequencies_at_zone_boundary_cm-1": {"q = (0, 0, 1/2)": [40, 40, 42, 42, 71, 71, 93, 93, 96, 96, 104, 104, 110, 110, 128, 128, 133, 133, 143, 143, 164, 164, 177, 177, 212, 212, 216, 216, 222, 222, 236, 236, 242, 242, 243, 243, 266, 266, 267, 267, 281, 281, 286, 286, 293, 293, 301, 301, 308, 308, 310, 310, 317, 317, 332, 332, 342, 342, 381, 381], "q = (1/2, 0, 1/2)": [58, 58, 75, 75, 78, 78, 79, 79, 91, 91, 107, 107, 113, 113, 124, 124, 128, 128, 145, 145, 155, 155, 171, 171, 218, 218, 218, 218, 224, 224, 225, 225, 240, 240, 255, 255, 256, 256, 278, 278, 281, 281, 288, 288, 296, 296, 297, 297, 302, 302, 318, 318, 319, 319, 329, 329, 345, 345, 370, 370], "q = (1/2, 0, 0)": [61, 61, 70, 70, 81, 81, 86, 86, 86, 86, 105, 105, 110, 110, 124, 124, 125, 125, 152, 152, 154, 154, 172, 172, 217, 217, 218, 218, 218, 218, 232, 232, 240, 240, 252, 252, 260, 260, 278, 278, 281, 281, 285, 285, 294, 294, 296, 296, 304, 304, 317, 317, 320, 320, 336, 336, 338, 338, 371, 371], "q = (1/2, 1/2, 0)": [81, 81, 81, 81, 91, 91, 91, 91, 146, 146, 146, 146, 168, 168, 168, 168, 174, 174, 174, 174, 210, 210, 210, 210, 217, 217, 217, 217, 232, 232, 232, 232, 241, 241, 241, 241, 264, 264, 264, 264, 277, 277, 277, 277, 291, 291, 291, 291, 297, 297, 297, 297, 320, 320, 320, 320, 346, 346, 346, 346], "q = (1/2, 1/2, 1/2)": [81, 81, 81, 81, 91, 91, 91, 91, 146, 146, 146, 146, 167, 167, 167, 167, 175, 175, 175, 175, 212, 212, 212, 212, 216, 216, 216, 216, 230, 230, 230, 230, 243, 243, 243, 243, 263, 263, 263, 263, 280, 280, 280, 280, 288, 288, 288, 288, 298, 298, 298, 298, 321, 321, 321, 321, 346, 346, 346, 346], "q = (0, 1/2, 0)": [81, 81, 83, 83, 90, 90, 92, 92, 140, 140, 151, 151, 159, 159, 166, 166, 176, 176, 179, 179, 209, 209, 213, 213, 220, 220, 220, 220, 230, 230, 235, 235, 238, 238, 243, 243, 258, 258, 261, 261, 265, 265, 270, 270, 278, 278, 287, 287, 310, 310, 313, 313, 316, 316, 322, 322, 342, 342, 349, 349], "q = (0, 1/2, 1/2)": [81, 81, 82, 82, 90, 90, 92, 92, 141, 141, 154, 154, 159, 159, 166, 166, 174, 174, 178, 178, 209, 209, 216, 216, 217, 217, 222, 222, 234, 234, 235, 235, 236, 236, 243, 243, 257, 257, 262, 262, 265, 265, 267, 267, 280, 280, 288, 288, 305, 305, 315, 315, 320, 320, 322, 322, 345, 345, 346, 346]}, "dispersion_cm-1": {"(ζ, 0, 0)": {"ζ = 0": [0, 0, 0, 66, 73, 79, 83, 97, 100, 102, 108, 109, 110, 123, 126, 128, 131, 134, 142, 143, 151, 154, 165, 186, 211, 212, 212, 221, 222, 224, 227, 236, 241, 242, 243, 256, 257, 266, 267, 269, 277, 279, 282, 286, 296, 300, 300, 302, 308, 311, 313, 314, 321, 324, 327, 327, 335, 351, 355, 380], "ζ = 1/4*": [34, 39, 53, 65, 77, 82, 83, 92, 94, 96, 102, 105, 109, 122, 127, 128, 129, 136, 141, 145, 147, 154, 172, 180, 213, 214, 214, 220, 221, 223, 228, 235, 241, 241, 244, 255, 256, 268, 272, 272, 280, 280, 282, 289, 293, 298, 300, 300, 306, 308, 313, 314, 320, 323, 330, 334, 336, 344, 363, 377], "ζ = 1/2": [61, 61, 70, 70, 81, 81, 86, 86, 86, 86, 105, 105, 110, 110, 124, 124, 125, 125, 152, 152, 154, 154, 172, 172, 217, 217, 218, 218, 218, 218, 232, 232, 240, 240, 252, 252, 260, 260, 278, 278, 281, 281, 285, 285, 294, 294, 296, 296, 304, 304, 317, 317, 320, 320, 336, 336, 338, 338, 371, 371]}, "(0, ζ, 0)": {"ζ = 0": [0, 0, 0, 66, 73, 79, 83, 97, 97, 102, 108, 109, 112, 115, 123, 126, 131, 134, 142, 143, 151, 152, 165, 186, 211, 211, 212, 212, 221, 225, 227, 236, 241, 243, 252, 257, 262, 266, 267, 269, 277, 279, 286, 296, 298, 300, 300, 302, 308, 313, 314, 314, 321, 322, 324, 327, 335, 351, 355, 378], "ζ = 1/4*": [65, 66, 75, 90, 98, 101, 102, 102, 118, 122, 122, 123, 136, 137, 150, 154, 155, 158, 161, 162, 170, 179, 182, 184, 207, 212, 215, 222, 228, 228, 231, 231, 236, 240, 242, 249, 261, 264, 271, 273, 274, 285, 287, 289, 292, 293, 295, 295, 296, 305, 311, 312, 316, 318, 324, 326, 332, 346, 349, 364], "ζ = 1/2": [81, 81, 83, 83, 90, 90, 92, 92, 140, 140, 151, 151, 159, 159, 166, 166, 176, 176, 179, 179, 209, 209, 213, 213, 220, 220, 220, 220, 230, 230, 235, 235, 238, 238, 243, 243, 258, 258, 261, 261, 265, 265, 270, 270, 278, 278, 287, 287, 310, 310, 313, 313, 316, 316, 322, 322, 342, 342, 349, 349]}, "(0, 0, ζ)": {"ζ = 0": [0, 0, 0, 66, 73, 79, 83, 97, 97, 102, 108, 109, 110, 115, 123, 126, 131, 142, 142, 151, 152, 159, 165, 186, 211, 211, 212, 221, 222, 224, 227, 236, 241, 242, 243, 252, 257, 266, 267, 270, 277, 279, 282, 286, 297, 298, 300, 300, 302, 310, 313, 314, 321, 322, 324, 327, 335, 351, 374, 378], "ζ = 1/4*": [21, 22, 37, 57, 60, 87, 88, 94, 96, 102, 104, 107, 109, 110, 125, 127, 130, 139, 142, 147, 159, 162, 170, 184, 211, 212, 213, 221, 221, 222, 232, 236, 241, 243, 243, 248, 261, 266, 267, 269, 280, 281, 282, 286, 295, 296, 301, 302, 304, 307, 312, 315, 316, 318, 328, 333, 335, 348, 377, 380], "ζ = 1/2": [40, 40, 42, 42, 71, 71, 93, 93, 96, 96, 104, 104, 110, 110, 128, 128, 133, 133, 143, 143, 164, 164, 177, 177, 212, 212, 216, 216, 222, 222, 236, 236, 242, 242, 243, 243, 266, 266, 267, 267, 281, 281, 286, 286, 293, 293, 301, 301, 308, 308, 310, 310, 317, 317, 332, 332, 342, 342, 381, 381]}}, "density_of_states": {"bin_width_cm-1": 20, "percent_of_modes": [0, 0, 1, 3, 9, 4, 5, 7, 7, 2, 7, 9, 8, 8, 10, 10, 5, 4, 1, 0]}, "mean_frequency_cm-1": 219, "mean_frequency_by_element_cm-1": {"Nd": 110, "Cr": 224, "S": 253}, "debye_temperature_of_the_mean_frequency_K": 419, "widest_gap_cm-1": 0, "zero_point_energy_meV_per_atom": 40.6, "vibrational_free_energy_meV_per_atom": {"50 K": 40, "100 K": 38, "200 K": 24, "298 K": 1, "600 K": -113, "1000 K": -323}, "vibrational_entropy_J_per_K_mol_atoms": {"50 K": 1.9, "100 K": 7.4, "200 K": 18.8, "298 K": 27.3, "600 K": 43.8, "1000 K": 56.3}, "isochoric_heat_capacity_J_per_K_mol_atoms": {"50 K": 4.4, "100 K": 12.2, "200 K": 20.0, "298 K": 22.5, "600 K": 24.3, "1000 K": 24.7}, "isochoric_specific_heat_at_298_K_J_per_g_K": 0.385, "mean_on_site_force_constant_N_per_m": {"Nd": 117, "Cr": 175, "S": 128}, "rms_displacement_along_one_axis_at_298_K_Å": {"Nd": 0.078, "Cr": 0.072, "S": 0.077}, "rms_displacement_along_one_axis_at_0_K_Å": {"Nd": 0.035, "Cr": 0.041, "S": 0.048}, "rms_displacement_by_axis_at_298_K_Å": {"Nd": {"a": 0.086, "b": 0.066, "c": 0.08}, "Cr": {"a": 0.074, "b": 0.072, "c": 0.07}, "S": {"a": 0.078, "b": 0.075, "c": 0.076}}}, "structure": {"cell": {"a": 7.729, "b": 3.777, "c": 13.154}, "sites": [["Nd", "4c", 0.0907, 0.25, 0.171], ["Cr", "4c", 0.3452, 0.25, 0.9484], ["S", "4c", 0.1955, 0.25, 0.7899], ["S", "4c", 0.3374, 0.25, 0.5047], ["S", "4c", 0.4831, 0.25, 0.1097]], "relaxed_in": "r²SCAN", "starting_structure": "a measured one from the Crystallography Open Database"}, "ground_state": {"method": "r²SCAN", "program": "our DFT code", "energy_above_hull_meV_per_atom": 0, "magnetic_order_without_4f_moments": "antiferromagnetic"}, "notes_on_the_results": {"notes": ["The zone's boundary is listed only where a wave doubles the cell. The softest mode there has 57% of its kinetic energy on Nd, 28% on S and 15% on Cr, and moves the atoms mostly along a. Nd moves furthest.", "The spectrum has no gap wider than 6 cm⁻¹.", "The forces are those of its calculated antiferromagnetic order at 0 K.", "The remaining notes are on the crystal's structure and ground state.", "Against the structure on which the magnetic orders were first compared, the lowest one's relaxation strains the crystal by up to 1.1% and shifts atoms by up to 0.05 Å.", "Without a U, the gap in r²SCAN of a compound with moments on an open d shell can be several times too narrow."]}, "run_times": {"this_property": ["Our DFT code, r²SCAN single point, 83 runs (spin-polarised): from 54 s (20 atoms, 128 k-points) to 4.2 min (40 atoms, 64 k-points) on 16 vCPUs, summing to 3.4 h.", "Our DFT code, PBEsol+U single point, 12 runs (20 atoms, spin-polarised): from 15 s (16 k-points, light settings) to 44 s (24 k-points) on 4 vCPUs (AMD EPYC), summing to 5.8 min.", "Our DFT code, PBEsol+U single point, 2 runs (20 atoms, spin-polarised): 36 s (128 k-points) and 37 s (112 k-points) on 16 vCPUs (AMD EPYC).", "Our DFT code, PBEsol+U search for the lowest filling of the orbitals, 2 runs (20 atoms, 8 k-points, spin-polarised, light settings): 11 s each on 4 vCPUs (AMD EPYC).", "Our DFT code, PBEsol+U relaxation (20 atoms, 60 k-points, spin-polarised, 7 steps): 3.2 min on 16 vCPUs (AMD EPYC).", "Our DFT code, PBEsol+U single point with band energies, 2 runs (20 atoms, 112 k-points, spin-polarised): 36 s (bands at 4 k-points) and 75 s (bands at 96 k-points) on 16 vCPUs (AMD EPYC).", "Our DFT code, PBEsol+U DFPT permittivity and Born charges with their ground state (20 atoms, 112 k-points, 1,080-point k-mesh for the field's response in a reduced basis, spin-polarised): 9.6 min on 32 vCPUs (AMD EPYC).", "phonopy, phonon spectrum and thermal properties from given force constants (20 atoms): 3 s on 4 vCPUs (AMD EPYC).", "phonopy, phonon density of states from given force constants (20 atoms): 2 s on 4 vCPUs (AMD EPYC).", "phonopy, phonon dispersion from given force constants (20 atoms): 2 s on 4 vCPUs (AMD EPYC).", "Together these used 61 vCPU-hours."]}}